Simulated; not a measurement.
{"material": "A free film of polar orthorhombic (Pca2₁) HfO2 with (111) faces, 5 layers of cations thick, at its crystal's own lattice, with 2 × (F⁻ added on the polarisation's positive face and O replaced by F on its negative one) in the cell", "series": ["A free film of polar orthorhombic (Pca2₁) HfO2 with (111) faces, 5 layers of cations thick, at its crystal's own lattice. What changes is what cancels the polarisation's bound charge.", "A free film of polar orthorhombic (Pca2₁) HfO2 with (111) faces, 5 layers of cations thick, at its crystal's own lattice, with n × (F⁻ added on the polarisation's positive face and O replaced by F on its negative one) in the cell. What changes is the number n.", "A free film of a compound in the phase polar orthorhombic (Pca2₁) with (111) faces, 5 layers of cations thick, at its crystal's own lattice, with 2 × (F⁻ added on the polarisation's positive face and O replaced by F on its negative one) in the cell. What changes is the compound."], "method": "Plane-wave PAW DFT in VASP 6.6.1, with static nuclei and a 600 eV cutoff, on a neutral periodic film of Hf20O38F4 with 14 Å of vacuum and a dipole correction. It was cut from the crystal's r²SCAN+rVV10 structure (indexed on a cell of 5.225, 5.015 and 5.038 Å at 90.0°, 90.0° and 90.0°), with a face of 7.108 × 7.242 Å at 60.8°. Energies are on a 1×2 k-mesh that is shifted off Γ. Levels are on a 2×2 one with Γ, which can miss a band's edge, and so are HSE06's energies, as differences from r²SCAN+rVV10's. One-shot HSE06 is HSE06's energy and levels on r²SCAN+rVV10's orbitals, without self-consistency. There is no vibrational energy, substrate or electrode. The learned potential PET-MAD, with an electrostatic term of ours, relaxed 866 arrangements of a face on 1 cut of the crystal, with the inside held, and then 30 whole films. It also relaxed 2 starts made from the forms that like films take at another thickness or strain, in a smaller cell or in a like compound. With steps from PET-MAD, r²SCAN+rVV10 relaxed 3 structures, and this is the lowest. The others ended +0.00 and +0.54 eV from it. No larger cell was searched, and no other phase unless this film or a like one fell into it. Every atom was free, with no symmetry. The other functionals' values are single points on that structure and on its crystal's. By our own marks, a film keeps its phase if at most a twentieth of its middle layers' bonds break, as few are new, and as vectors they lie within 0.35 Å of the crystal's on average. A bond that moves by over 1.2 Å counts as broken. Though they pass these marks, we count 2 of its relaxed structures as having left the phase, since the symmetry, within 0.2 Å and apart from any hydrogen, forbids a polarisation along the crystal's. Though it passes these marks, we count 1 of its relaxed structures as having left the phase, since the middle's polar shift is within 0.1 Å of that in a lower one with such a symmetry.", "known_errors": ["We have no measured energy for this sort of ending.", "The crystals' ionisation energies in HSE06, one-shot or self-consistent, against 9 from photoemission on oxides and GaN: 7% off on average (our mark is 10%), and 3 are too large in size; the changes between them are 71% off (mark 50%), and 24 of 27 go the right way. This missed our marks.", "A search with twice the effort, from another seed, found a lower form, by over 0.02 J/m², in 3 of 34 films with an ending or moved ions that keep their phase. The largest gain was 0.09 J/m², or 8% of their mean surface energy.", "The records give the forms so found, but a film with no such start may have missed as much.", "In PBEsol, Quantum ESPRESSO's energies for each area differ from VASP's by 1.1% on average, in 82 of our bare films.", "On average over the 348 of our bare HfO2 films that had both, one-shot HSE06 differs from self-consistent HSE06 by 0.3% in the energy for each area, +0.05 eV (+0.6%) in the ionisation energy and +0.13 eV (+2.5%) in the gap.", "Another code, our DFT code, with its own PAW files, puts the polar, antipolar and tetragonal crystals' r²SCAN+rVV10 energies over the monoclinic's within 2.1 meV per cation of VASP's, and within 3.5%."], "doubts": ["Some of these results are doubtful; see the notes after them."], "thickness_at_the_crystal's_density_nm": 1.47, "r²SCAN+rVV10_phase": "Of the 53 bonds that its middle has as cut, it has broken 2, and it has made 2 new. As vectors they lie 0.33 Å from the crystal's. The coordination there is 6.8. That passes our marks, but it has left its polar phase: within 0.2 Å, with all its cations alike and apart from any hydrogen, it has the symmetry P-1, which forbids a polarisation along the crystal's. Of the compound's crystals that we calculated, each turned and strained to fit, the nearest to its middle is monoclinic (P2₁/c), with the atoms a root-mean-square 0.27 Å off, and the next is polar orthorhombic (Pca2₁), at 0.36 Å. That is no close fit.", "energies": {"about": "The film's energy over that of its crystal and the gases, for the area of its two faces, so it's their mean. The cell takes up 4 HF and gives off 2 H2O, as free molecules at 0 K.", "excess_energy_J_per_m2": {"r²SCAN+rVV10": 0.646, "r²SCAN": 0.454, "PBEsol": 0.444, "LDA": 0.539, "one-shot HSE06": 0.439, "spread_as_percent_of_the_main_value": 32}, "the_compound's_usual_phase": "monoclinic (P2₁/c)", "the_film's_energy_over_that_phase's_crystal_and_the_gases_meV_per_cation": {"r²SCAN+rVV10": 225.8, "r²SCAN": 189.1, "PBEsol": 184.5, "LDA": 199.6, "one-shot HSE06": 195.0}, "its_own_crystal's_part_of_that_meV_per_cation": {"r²SCAN+rVV10": 44.8, "r²SCAN": 61.7, "PBEsol": 60.0, "LDA": 48.6, "one-shot HSE06": 71.9}, "energy_of_the_change_from_the_bare_film_eV": {"for": "each pair of charges", "r²SCAN+rVV10": -3.132, "r²SCAN": -2.936, "PBEsol": -2.741, "LDA": -3.168, "one-shot HSE06": -2.572, "methods_agree_on_the_sign": "yes"}}, "r²SCAN+rVV10_stress": {"about": "The film's stress beyond its crystal's, as the mean of its two faces. It's positive where a face would shrink, and x is along the cell's first axis.", "excess_stress_N_per_m": {"xx": 3.37, "yy": 3.13, "xy": -1.24}}, "r²SCAN+rVV10_polarisation": {"the_crystal's_bound_charge_by_formal_charges": "0.91 e on each face of the cell (33 μC/cm²), positive on the bottom", "opposite_charge_of_the_moved_ions_e": 2}, "levels_eV": {"the_top's_vacuum_over_the_bottom's": {"r²SCAN+rVV10": -0.05, "r²SCAN": -0.05, "PBEsol": -0.05, "LDA": -0.04}, "about_the_edges": "Against the vacuum beside each face. The film's own edges are its last filled and first empty levels, wherever in the film they lie.", "the_film's_own_edges": {"r²SCAN+rVV10": {"top": {"ionisation_energy": 6.5, "electron_affinity": 1.86}, "bottom": {"ionisation_energy": 6.55, "electron_affinity": 1.91}, "gap": 4.64}, "one-shot HSE06": {"top": {"ionisation_energy": 7.21, "electron_affinity": 1.37}, "bottom": {"ionisation_energy": 7.26, "electron_affinity": 1.42}, "gap": 5.84}}}, "r²SCAN+rVV10_structure": {"about": "Coordinations are Hoppe's effective ones, with their weighted bond lengths. An anion's charge is Bader's, with its hydrogens'. A face's anions are those down to 1.2 Å under its outer layer of cations.", "space_group_within_0.05_A": "P1", "its_cut_leaves_two_like_faces": false, "the_crystal": {"coordination": 6.8, "bond_A": 2.131, "bader_charge_e": 2.67, "anions": ["4 O on 3 cations at 2.10 Å, -1.32 e", "4 O on 4 cations at 2.17 Å, -1.34 e"]}, "layers_of_cations_from_the_top": {"coordination": [6.0, 6.7, 6.8, 6.8, 6.0], "bond_A": [2.102, 2.137, 2.139, 2.139, 2.102], "bader_charge_e": [2.66, 2.66, 2.66, 2.66, 2.66]}, "spacings_between_them_A": [2.92, 2.865, 2.862, 2.918], "their_changes_from_the_crystal's_percent": [-0.6, -2.5, -2.6, -0.7], "each_face's_anions_and_any_foreign_ones_inside": {"top": ["2 F on 2 cations at 2.15 Å, -0.78 e", "4 O on 3 cations at 2.15 Å, -1.32 e", "2 O on 4 cations at 2.17 Å, -1.33 e"], "bottom": ["2 F on 2 cations at 2.15 Å, -0.78 e", "4 O on 3 cations at 2.15 Å, -1.32 e", "2 O on 4 cations at 2.17 Å, -1.33 e"]}, "cell_A": [[7.108, 0.0, 0.0], [3.538, 6.319, 0.0], [0.0, 0.0, 28.1]], "fractional_positions": {"F": "0.2714 0.2340 0.7507; 0.7481 0.9569 0.7433; 0.3971 0.7756 0.2567; 0.8736 0.4991 0.2493", "O": "0.3296 0.8409 0.7343; 0.8209 0.3031 0.7306; 0.1542 0.6221 0.7203; 0.6939 0.6678 0.6917; 0.5118 0.2510 0.6777; 0.1561 0.1434 0.6744; 0.9335 0.9206 0.6501; 0.4047 0.6455 0.6397; 0.0180 0.5139 0.6349; 0.4969 0.9673 0.6273; 0.8093 0.3201 0.6187; 0.3510 0.3560 0.5842; 0.8133 0.8307 0.5719; 0.1428 0.9489 0.5717; 0.5592 0.6184 0.5469; 0.9977 0.3949 0.5450; 0.6818 0.2036 0.5331; 0.3974 0.0499 0.5290; 0.1491 0.6668 0.5214; 0.9969 0.0643 0.4787; 0.7530 0.6784 0.4705; 0.4633 0.5281 0.4669; 0.1551 0.3320 0.4535; 0.5891 0.1127 0.4529; 0.0048 0.7818 0.4283; 0.3325 0.9008 0.4282; 0.7947 0.3754 0.4159; 0.3373 0.4120 0.3805; 0.6479 0.7654 0.3728; 0.1262 0.2187 0.3648; 0.7411 0.0862 0.3602; 0.2121 0.8120 0.3498; 0.9888 0.5895 0.3256; 0.6341 0.4814 0.3224; 0.4509 0.0650 0.3083; 0.9907 0.1105 0.2796; 0.3240 0.4298 0.2693; 0.8151 0.8920 0.2657", "Hf": "0.0126 0.9771 0.7126; 0.0104 0.4439 0.7048; 0.4886 0.5235 0.7047; 0.4800 0.9936 0.7011; 0.6919 0.6410 0.6067; 0.6699 0.1396 0.6056; 0.1662 0.1930 0.5979; 0.1459 0.6830 0.5973; 0.3491 0.3383 0.5050; 0.3202 0.8371 0.5024; 0.8253 0.8940 0.4975; 0.7959 0.3922 0.4948; 0.9996 0.0486 0.4026; 0.9791 0.5390 0.4020; 0.4757 0.5925 0.3943; 0.4520 0.0925 0.3934; 0.6649 0.7394 0.2990; 0.6562 0.2093 0.2954; 0.1344 0.2888 0.2951; 0.1322 0.7558 0.2873"}}, "notes_on_the_results": {"doubts": ["This film has left the phase that it was cut from, so its values are those of what it became, and its energy for each area isn't that phase's surface energy. "]}, "run_times": ["a crystal's r²SCAN+rVV10 relaxation in VASP, with steps from PET-MAD, 6 runs (12 atoms): 264 to 519 s each on 8 vCPUs (AMD EPYC).", "a search of the faces with the learned potential PET-MAD, 5 runs (60 to 62 atoms): 294 to 539 s each on 16 vCPUs (AMD EPYC, Intel Xeon).", "a film's r²SCAN+rVV10 relaxation in VASP, with steps from PET-MAD, 6 runs (60 to 62 atoms): 754 to 1,359 s each on 16 vCPUs (AMD EPYC, Intel Xeon).", "relaxations with the learned potential PET-MAD, 3 runs (60 to 62 atoms): 38 to 81 s each on 8 vCPUs (AMD EPYC, Intel Xeon).", "a film's single points in VASP, in r²SCAN+rVV10, r²SCAN, PBEsol and the LDA, with Bader's charges by critic2, 2 runs (60 to 62 atoms): 958 to 1,038 s each on 16 vCPUs (AMD EPYC, Intel Xeon).", "a film's one-shot HSE06 single point in VASP, after one in r²SCAN+rVV10, 2 runs (60 to 62 atoms): 1,053 to 1,452 s each on 16 vCPUs (AMD EPYC).", "a crystal's single points in VASP, in r²SCAN+rVV10, r²SCAN, PBEsol and the LDA, with Bader's charges by critic2, 2 runs (12 atoms): 207 to 257 s each on 8 vCPUs (AMD EPYC).", "a crystal's one-shot HSE06 single point in VASP, after one in r²SCAN+rVV10, 3 runs (12 atoms): 124 to 188 s each on 8 vCPUs (AMD EPYC).", "a crystal's r²SCAN+rVV10 relaxation in VASP, with steps from PET-MAD, 3 runs (12 to 24 atoms): 415 to 482 s each on 16 vCPUs (AMD EPYC).", "a crystal's single points in VASP, in r²SCAN+rVV10, r²SCAN, PBEsol and the LDA, with Bader's charges by critic2 (12 atoms): 176 s on 16 vCPUs (AMD EPYC).", "a molecule's r²SCAN+rVV10 relaxation in VASP, and its single points in the other functionals, 2 runs (2 to 3 atoms): 457 to 496 s each on 16 vCPUs (AMD EPYC)."]}